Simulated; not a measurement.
{"formula": "In2Te5", "space_group": "I4/m", "property": "band gap", "method": {"name": "HSE06, without phonons or spin–orbit coupling, but for the values that name the coupling", "program": "dft", "known_error": "In our tests on 150 semiconductors to which it gave 1 to 4 eV, HSE06 missed the measured gap by 0.3 eV on average, and was up to about 1 eV too narrow in ionic ones."}, "notes": ["HSE06's band edges were sought on its k-mesh, at points where the ground state's bands lie at or near their edges, and where its own levels pointed to a narrower gap. So a place that symmetry doesn't fix is usually taken from those bands, and is only rough.", "The change that spin–orbit coupling makes to the gap is from HSE06 made self-consistent with it.", "In our tests on 16 gaps under 4 eV, HSE06 with the coupling was 0.2 eV narrower than measured on average, and it can be 1 eV narrower in an ionic crystal.", "Coordinates of k are in the reciprocal axes of the conventional cell."], "values": {"band_gap_eV": 1.52, "gap_type": "indirect", "valence_top_at": "near k = (0.5, 0.5, 0.25)", "conduction_bottom_at": "near k = (0.04, 0, 0.53)", "least_direct_gap_eV": 1.58, "least_direct_gap_at": "near k = (0.5, 0.5, 0.25)", "band_gap_with_spin_orbit_eV": 1.46, "least_direct_gap_with_spin_orbit_eV": 1.53}, "structure": {"cell": {"a": 8.105, "c": 7.352}, "sites": [["In", "4d", 0, 0.5, 0.25], ["Te", "2a", 0, 0, 0], ["Te", "8h", 0.1947, 0.3201, 0]], "relaxed_in": "r²SCAN+rVV10", "starting_structure": "a calculated one from the Alexandria database"}, "ground_state": {"method": "r²SCAN+rVV10", "program": "dft", "energy_above_hull_meV_per_atom": 0, "band_gap_eV": 1.2, "band_gap_with_spin_orbit_eV": 1.16, "magnetic_order": "none"}, "run_times": {"this_property": ["HSE06 single point with band energies, 2 runs (7 atoms): 14 s (3×3×3 k-mesh, bands at 2 k-points) and 27 s (4×4×4 k-mesh, bands at 6 k-points) on 16 vCPUs (AMD EPYC).", "HSE06+SOC single point with band energies (7 atoms, 3×3×3 k-mesh, bands at 2 k-points): 2.0 min on 16 vCPUs (AMD EPYC).", "Together these used 44 vCPU-minutes."]}}